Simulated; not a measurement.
{"formula": "NiRh2Ir9", "space_group": "P4/mmm", "property": "orbital make-up of the electronic states", "method": {"name": "r²SCAN, with Löwdin's projections of the states", "program": "our DFT code", "known_error": "In our tests on 61 crystals, our DFT code and VASP agreed within 0.05 eV on a centre and 1 point on a share nine times in ten, but another choice of orbitals often changes a share by 10 to 60% of itself, and typically moves a centre by 0.1 eV, or by 0.3 for an early metal's d and 0.7 for a metal's p."}, "notes": ["Our DFT code projects the states on free atoms' orbitals, made orthogonal by Löwdin's method, and our own script averages over energy, so counts and shares are approximate.", "A shell's centre is the mean energy of the middle 80% of its filled states, over all its element's atoms, and its marks are the means around their 10% and 90% points. Its count includes its share of the bonds, so a formally empty shell has one too.", "Energies are from the Fermi level, and states are counted down to −12 eV. A shell may have gaps between its marks, so its centre is a mean and needn't be a level. Weight in a distant band can pull a mark far out, and the centre too.", "Densities of states are of both spins, and are converged to about 5%, except beside narrow peaks and in dips. Those at the Fermi level are averaged over about 0.1 eV, so beside a steep edge they take in its tail.", "The rest of the states lies in shells that aren't named, such as most elements' outer s, or in no orbital, as between the atoms. Most metals' empty p shells aren't projected on, so their neighbours' counts and shares take in part of that weight.", "These states are calculated without spin–orbit coupling, which would split Ir 5d.", "The remaining notes are on the crystal's structure and ground state.", "r²SCAN can give a metal moments that are too large, or that the real one lacks, and can choose the wrong order."], "caution": "The crystal's structure or ground state is in some doubt; see the notes after the results.", "structure": {"cell": {"a": 3.821, "c": 11.417}, "sites": [["Ni", "1a", 0, 0, 0], ["Rh", "2g", 0, 0, 0.331], ["Ir", "1c", 0.5, 0.5, 0], ["Ir", "2e", 0, 0.5, 0.5], ["Ir", "2h", 0.5, 0.5, 0.3326], ["Ir", "4i", 0, 0.5, 0.1639]], "relaxed_in": "r²SCAN", "starting_structure": "a calculated one from the Alexandria database"}, "values": {"filled_shells": {"Ni 3d": {"electrons_per_atom": 8.7, "centre_eV": -2.4, "lower_mark_eV": -4.6, "upper_mark_eV": -0.8}, "Rh 4d": {"electrons_per_atom": 8.1, "centre_eV": -3.65, "lower_mark_eV": -6.6, "upper_mark_eV": -1.0}, "Ir 5d": {"electrons_per_atom": 7.8, "centre_eV": -3.78, "lower_mark_eV": -6.6, "upper_mark_eV": -0.8}}, "states_at_the_fermi_level_per_eV_per_atom": 1.0, "mean_states_per_eV_per_atom_in_ranges_from_the_fermi_level": {"−1.5 to 0 eV": 1.04, "−0.3 to 0 eV": 1.03, "0 to 0.3 eV": 1.04, "0 to 1.5 eV": 0.99}, "shares_at_the_fermi_level_percent": {"Ir 5d": 72, "Rh 4d": 15, "Ni 3d": 7, "the rest": 5}, "states_at_the_fermi_level_per_eV_per_atom_of_its_element": {"Ni 3d": 0.88, "Rh 4d": 0.91, "Ir 5d": 0.96}}, "ground_state": {"method": "r²SCAN", "program": "our DFT code", "energy_above_hull_meV_per_atom": 40, "magnetic_order": "ferromagnetic", "kind_of_order_is_decided_in_this_method": false}, "notes_on_the_results": {"notes": ["Within 1.5 eV of the Fermi level the density of states, per eV and atom and averaged over about 0.1 eV, is highest (1.43) at +0.55 eV. Within 1.5 eV of the Fermi level it is lowest (0.54) at the upper end of that range.", "The remaining notes are on the crystal's structure and ground state.", "The magnetic order is undecided, since the lowest states are too close to rank with confidence."]}, "run_times": {"this_property": ["Our DFT code, r²SCAN single point with density of states (12 atoms, 243 k-points, 1,734-point k-mesh for the density of states, spin-polarised): 79 s on 16 vCPUs (Intel Xeon)."]}}